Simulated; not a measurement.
{"formula": "Ca2SiS4", "space_group": "Pnma", "property": "orbital make-up of the electronic states", "method": {"name": "r²SCAN, with Löwdin's projections of the states", "program": "our DFT code", "known_error": "In our tests on 61 crystals, our DFT code and VASP agreed within 0.05 eV on a centre and 1 point on a share nine times in ten, but another choice of orbitals often changes a share by 10 to 60% of itself, and typically moves a centre by 0.1 eV, or by 0.3 for an early metal's d and 0.7 for a metal's p."}, "notes": ["Our DFT code projects the states on free atoms' orbitals, made orthogonal by Löwdin's method, and our own script averages over energy, so counts and shares are approximate.", "A shell's centre is the mean energy of the middle 80% of its filled states, over all its element's atoms, and its marks are the means around their 10% and 90% points. Its count includes its share of the bonds, so a formally empty shell has one too.", "Energies are from the valence-band top, and states are counted down to −17 eV. A shell may have gaps between its marks, so its centre is a mean and needn't be a level. Weight in a distant band can pull a mark far out, and the centre too.", "The shares of the highest filled and the lowest empty state are means over any states that are degenerate with them. Those within 0.3 eV can differ, since a flatter band nearby can outweigh that state.", "The rest of the states lies in shells that aren't named, such as most elements' outer s, or in no orbital, as between the atoms. Most metals' empty p shells aren't projected on, so their neighbours' counts and shares take in part of that weight.", "The empty d shell of Ca is projected on for the shares, and not for the counts.", "The d shell of Ca is wide enough to take in part of the neighbours' states, so its weight in the filled states can be too high.", "The remaining notes are on the crystal's structure and ground state.", "The gap in r²SCAN is typically 20 to 30% too narrow, by our tests."], "caution": "The crystal's structure or ground state is in some doubt; see the notes after the results.", "values": {"filled_shells": {"Si 3p": {"electrons_per_atom": 2.2, "centre_eV": null, "lower_mark_eV": null, "upper_mark_eV": -3.0}, "S 3p": {"electrons_per_atom": 5.1, "centre_eV": -1.61, "lower_mark_eV": -4.0, "upper_mark_eV": -0.4}}, "shares_within_0.3_eV_of_the_valence_band_top_percent": {"S 3p": 94, "Ca 3d": 4, "the rest": 2}, "shares_within_0.3_eV_of_the_conduction_band_bottom_percent": {"Ca 3d": 50, "S 3p": 14, "Si 3p": 2, "the rest": 34}, "shares_of_the_highest_filled_state_percent": {"S 3p": 98, "Ca 3d": 1, "the rest": 1}, "shares_of_the_lowest_empty_state_percent": {"Ca 3d": 52, "S 3p": 13, "Si 3p": 2, "the rest": 33}}, "structure": {"cell": {"a": 13.585, "b": 8.19, "c": 6.218}, "sites": [["Ca", "4a", 0, 0, 0], ["Ca", "4c", 0.227, 0.25, 0.4828], ["Si", "4c", 0.4067, 0.25, 0.9055], ["S", "4c", 0.0532, 0.25, 0.7223], ["S", "4c", 0.4074, 0.25, 0.2455], ["S", "8d", 0.167, 0.5438, 0.2688]], "relaxed_in": "r²SCAN", "starting_structure": "a calculated one from the Materials Project"}, "ground_state": {"method": "r²SCAN", "program": "our DFT code", "energy_above_hull_meV_per_atom": 0, "magnetic_order": "none"}, "notes_on_the_results": {"notes": ["Part of Si 3p lies far down, among the s bands, which pull its lower mark down to −11.7 eV, and can pull its centre too, which comes out at −6.29 eV, so neither is given as a value.", "The remaining notes are on the crystal's structure and ground state.", "Learned potentials relaxed some other structures of this formula and put them higher, and DFT didn't calculate them, so one may still be lower."]}, "run_times": {"this_property": ["Our DFT code, r²SCAN single point with density of states, 2 runs (28 atoms, 36 k-points, 252-point k-mesh for the density of states): 36 to 39 s each on 16 vCPUs (AMD EPYC).", "Of these, the runs added for the analysis of the shells (methods run: r²SCAN) used 10 vCPU-minutes.", "Of these, the runs added for the analysis of the band edges (methods run: r²SCAN) used 9.6 vCPU-minutes.", "A calculation may also rest on runs that weren't added for it."]}}